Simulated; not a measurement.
{"formula": "C8H20Cu3N2O14P4", "space_group": "P-1", "property": "band gap and magnetic moments under pressure", "method": {"name": "r²SCAN+rVV10, from cells of slightly less and more volume with the shape and atoms relaxed, at 0 K", "program": "dft", "known_error": "In our tests of r²SCAN on nine mostly stiff crystals without moments, the gap's dE/d ln V was on average 1.0 eV from the measured one and its dE/dP 7 meV per GPa, though a soft crystal's error per GPa can be many times that, and those tests say nothing of a magnet's slopes."}, "notes": ["Its molecules, chains or layers are only weakly bound to one another, so the modulus, and any slope per GPa, is rough.", "The remaining notes are on the crystal's structure and ground state.", "r²SCAN binds monovalent Cu in oxides too weakly against divalent Cu and the metal, by about 0.1 eV for each Cu atom in our test against measurement. So it makes Cu₂O unstable against CuO and Cu, though the real one is stable.", "Without a U, the gap in r²SCAN+rVV10 of a compound with moments on an open d shell can be several times too narrow.", "r²SCAN+rVV10 can choose the wrong magnetic order, or give one to a crystal that really has none."], "caution": "Some of these results are doubtful; see the notes after them.", "structure": {"cell": {"a": 6.958, "b": 8.062, "c": 9.111, "alpha": 112.83, "beta": 90.88, "gamma": 93.3}, "sites": [["N", "2i", 0.3491, 0.6151, 0.0722], ["H", "2i", 0.1697, 0.4236, 0.8889], ["H", "2i", 0.1924, 0.4357, 0.582], ["H", "2i", 0.2707, 0.7258, 0.0811], ["H", "2i", 0.2958, 0.572, 0.159], ["H", "2i", 0.3568, 0.5359, 0.8253], ["H", "2i", 0.4006, 0.2495, 0.965], ["H", "2i", 0.4333, 0.2219, 0.7636], ["H", "2i", 0.4808, 0.1776, 0.2142], ["H", "2i", 0.4662, 0.839, 0.6016], ["H", "2i", 0.5217, 0.3772, 0.3895], ["Cu", "1a", 0, 0, 0], ["Cu", "2i", 0.1467, 0.7667, 0.5001], ["C", "2i", 0.2473, 0.2333, 0.3789], ["C", "2i", 0.321, 0.4727, 0.9087], ["C", "2i", 0.4448, 0.3178, 0.8871], ["C", "2i", 0.4593, 0.2385, 0.3422], ["P", "2i", 0.1037, 0.3521, 0.2843], ["P", "2i", 0.1422, 1, 0.3042], ["O", "2i", 0.0719, 0.9893, 0.6626], ["O", "2i", 0.1011, 0.2495, 0.1041], ["O", "2i", 0.0964, 0.6405, 0.6443], ["O", "2i", 0.1739, 0.9221, 0.1228], ["O", "2i", 0.2018, 0.5413, 0.3257], ["O", "2i", 0.221, 0.3079, 0.5477], ["O", "2i", 0.2544, 0.8928, 0.3776]], "relaxed_in": "r²SCAN+rVV10", "starting_structure": "a measured one from the Crystallography Open Database"}, "values": {"gap_slope_with_pressure_meV_per_GPa": -17.0, "gap_slope_with_log_volume_eV": 0.53, "least_direct_gap_slope_with_log_volume_eV": 0.7, "log_moment_slope_with_log_volume": 0.02, "hydrostatic_bulk_modulus_GPa": 31.2}, "ground_state": {"method": "r²SCAN+rVV10", "program": "dft", "energy_above_hull_meV_per_atom": 164, "band_gap_eV": 1.8, "magnetic_order": "ferrimagnetic", "kind_of_order_is_decided_in_this_method": false}, "notes_on_the_results": {"notes": ["With 2% less and more volume (steps of 0.02 in ln V), and the shape and atoms relaxed, in the same magnetic order, the pressure changes by +0.67 and −0.58 GPa, which is a bulk modulus of 31.2 GPa. Each 1% of volume changes a by 0.51%, b by 0.14% and c by 0.34%, and the angles too.", "The r²SCAN+rVV10 gap changes by −12 meV when squeezed and by +9 meV when stretched, so dE/d ln V is 0.53 eV and dE/dP is −17.0 meV per GPa.", "The least direct gap changes by −15 meV when squeezed and by +13 meV when stretched, so its dE/d ln V is 0.70 eV and its dE/dP is −22.4 meV per GPa.", "The integral of the spin density's size, which is 0.06 μB per atom, changes by −0.03% when squeezed and by +0.03% when stretched, so d ln m/d ln V is 0.02. The net moment doesn't change.", "A slope of under 1 eV in the volume is within the method's error, so even its sign is unsure.", "The remaining notes are on the crystal's structure and ground state.", "The magnetic order is undecided, since the lowest states are too close to rank with confidence."]}, "run_times": {"this_property": ["r²SCAN+rVV10 relaxation in a fixed cell, 11 runs (51 atoms, 96 k-points, spin-polarised): from 82 s (4 steps) to 3.1 min (8 steps) on 16 vCPUs (AMD EPYC), summing to 24 min.", "r²SCAN+rVV10 single point with band energies, 3 runs (51 atoms, 96 k-points, spin-polarised): from 58 s (bands at 56 k-points) to 71 s (bands at 57 k-points) on 16 vCPUs (AMD EPYC), summing to 3.1 min.", "Together these used 7.2 vCPU-hours."]}}